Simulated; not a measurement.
{"formula": "Mg2Mo3O8", "space_group": "P6_3mc", "property": "point defect", "of": {"defect": "Re on Mo's site"}, "method": {"name": "HSE06 supercell at one k-point, with the atoms held where r²SCAN left them after a search in PBEsol, and corrected for its size", "program": "VASP 6.6.1, with our DFT code for the band gap and the permittivities, and pydefect 0.10.1 for the correction"}, "notes": ["Charges from +3 to −1 were calculated, in a supercell of 78 atoms whose images lie 10.0 Å apart. There, at one mean-value k-point, away from Γ, VASP relaxed 17 defect structures with PBEsol, and then, with r²SCAN, the best at each charge that the defect held. A relaxation stops, often at its first step in the second functional, once it is predicted to gain under 4 meV more in the first or 8 meV in the second, and that gain is counted. One that runs out of steps may have up to 50 meV left. The size correction (after Kumagai and Oba) uses a static permittivity of 7 to 21 by axis.", "VASP then ran HSE06 on four of the defect's structures and on the perfect cell, with the atoms held. Those are the states that were stable in r²SCAN or might become so, with any other spin that lay lowest in PBEsol but that neither of the two could hold, and the hybrid hasn't tested any other charge. The valence-band top is the perfect cell's highest level, moved by r²SCAN's step from its k-point to the true top, and the gap of 1.9 eV is HSE06's by our DFT code.", "The remaining notes are on the crystal's structure and ground state.", "A real form can lie above another if it is made at high pressure or temperature. DFT can also misrank two forms, as r²SCAN puts rutile above anatase, and hcp Co above bcc."], "caution": "Some of these results are doubtful; see the notes after them.", "structure": {"cell": {"a": 5.752, "c": 10.338}, "sites": [["Mg", "2b", "1/3", "2/3", 0], ["Mg", "2b", "1/3", "2/3", 0.3947], ["Mo", "6c", 0.1826, 0.8174, 0.6799], ["O", "2a", 0, 0, 0.0836], ["O", "2b", "1/3", "2/3", 0.8172], ["O", "6c", 0.1688, 0.8312, 0.2729], ["O", "6c", 0.4836, 0.5164, 0.5492]], "relaxed_in": "r²SCAN", "starting_structure": "a calculated one from the Materials Project"}, "values": {"stable_charges": null, "transition_levels": null}, "ground_state": {"method": "r²SCAN", "program": "our DFT code", "energy_above_hull_meV_per_atom": 59, "magnetic_order": "none"}, "notes_on_the_results": {"notes": ["Its levels in HSE06 aren't settled, since not every run finished soundly.", "Counting from the valence-band top, the study from r²SCAN's energies, in the same gap, has (+3/+1) unsettled at 1.01 eV; (+1/0) at 1.01 eV; (0/−1) at 1.69 eV. Not all of that study's levels are settled.", "These further numbers aren't settled. HSE06 has only a state at a charge of +3, and so no level.", "The remaining notes are on the crystal's structure and ground state.", "The crystal lies 59 meV per atom above another structure of this formula, one from our own calculations in space group P6_3mc too but with its atoms arranged differently.", "At its size, the gap in r²SCAN is typically 20 to 40% too narrow, by our tests, and can be under half the real one."], "on_the_method": {"known_error": "Twenty donors' levels were 0.13 eV from measured ones on average, but the eight deeper than 0.1 eV were 0.3 off and the worst 1.2."}}, "run_times": {"this_property": ["Our DFT code, r²SCAN single point (26 atoms, 48 k-points): 7 s on 4 vCPUs (AMD EPYC).", "Our DFT code, HSE06 single point with band energies (26 atoms, 75 k-points, bands at 2 k-points): 2.0 min on 16 vCPUs (AMD EPYC).", "Our DFT code, r²SCAN single point with band energies (26 atoms, 75 k-points, bands at 4 k-points): 11 s on 4 vCPUs (AMD EPYC).", "Our DFT code, r²SCAN DFPT Γ-point phonons, permittivity and Born charges with their ground state (26 atoms, 108 k-points, further k-points of its own for the field's response): 1.9 min on 16 vCPUs (AMD EPYC).", "pydefect, finite-size charge corrections, 19 runs: 2 to 4 s each on 4 vCPUs (AMD EPYC), summing to 52 s.", "Its runs, timed or not, include those on the perfect crystal, and the semilocal search for the defect's structures."]}}